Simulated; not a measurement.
{"formula": "IrTe2Cl", "space_group": "R3m", "property": "Mössbauer parameters", "of": {"nucleus": "193Ir"}, "method": {"name": "r²SCAN+rVV10", "program": "dft", "known_error": "These runs use's own PAW data, which differ from the ground state's."}, "notes": ["Spin–orbit coupling is left out, which can move the gradients at and beside Ir and Te. In our tests it moved some heavy elements' by next to nothing, and Bi's in Bi₂Se₃ by over half.", "The remaining notes are on the crystal's structure and ground state.", "Without spin–orbit coupling, a narrow gap in r²SCAN+rVV10 of a compound of Sb, Te, Hg or Tl can be too wide as well as too narrow.", "With spin–orbit coupling a gap in r²SCAN+rVV10 is usually too narrow, so it needn't be nearer the real one than the gap without."], "caution": "The crystal's structure or ground state is in some doubt; see the notes after the results.", "values": {"sites": {"Ir": {"isomer_shift_mm_per_s": -0.33, "quadrupole_splitting_mm_per_s": 2.87, "Vzz_1e21_V_per_m2": 18.6, "asymmetry": 0, "Vzz_axis": "along c"}}}, "structure": {"cell": {"a": 4.051, "c": 23.556}, "sites": [["Ir", "3a", 0, 0, 0], ["Te", "3a", 0, 0, 0.2722], ["Te", "3a", 0, 0, 0.7119], ["Cl", "3a", 0, 0, 0.8139]], "relaxed_in": "r²SCAN+rVV10", "starting_structure": "a calculated one from the Alexandria database"}, "ground_state": {"method": "r²SCAN+rVV10", "program": "dft", "energy_above_hull_meV_per_atom": 150, "magnetic_order": "none"}, "notes_on_the_results": {"notes": ["The parameters are for atoms at rest. Velocities are for the γ ray of 73 keV. The splitting has the sign of eQVzz, for the ground level's tabulated quadrupole moment Q of +751 mb (Stone, IAEA, INDC(NDS)-0833, 2021).", "By Löwdin's projections in the DFT code, Ir's d orbitals hold 8.13 electrons, and dxy + dx²−y² − (dxz + dyz)/2 − dz² is 0.00, with z along the axis of Vzz. These counts move charge from anions to cations, so they compare only between sites with like neighbours, and to about 0.03 electron. A positive imbalance makes Vzz more positive, but uneven p orbitals, which aren't counted, often outweigh it.", "The isomer shift is against Ir metal, from the density at the nucleus by a straight line that is fitted to the measured shifts of 7 sites. So few sites make the known error itself unsure, and five of them are complex ions, which we calculated in salts of our own choice.", "The remaining notes are on the crystal's structure and ground state.", "The crystal's relaxation moved far from the starting structure.", "The crystal's relaxation began in space group Cm with 4 atoms in the primitive cell, and ended within 0.03 Å of the higher symmetry of space group R3m.", "The crystal lies 150 meV per atom above another structure of this formula, one from our own calculations in space group Pca2_1."]}, "run_times": {"this_property": ["r²SCAN+rVV10 single point with electric field gradients (4 atoms, 324 k-points): 14 s on 4 vCPUs (Intel Xeon).", "r²SCAN+rVV10 single point (4 atoms, 324 k-points): 31 s on 4 vCPUs (Intel Xeon).", "Together these used 3.0 vCPU-minutes."]}}